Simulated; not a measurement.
{"formula": "TiCrMn", "space_group": "Imma", "property": "magnetic ground state among collinear orders", "method": {"name": "r²SCAN", "program": "dft", "known_error": "On metals of V to Ni other than oxides and halides in our tests, it told rightly whether a magnet has a net moment or is an antiferromagnet in 82 of 96, made strong magnets' net moments 14% too large on average, and gave moments to 13 of 22 that have no magnetic order. Its competing phases and elements may have used any of our builds. Put on one zero, their energies agreed within 0.13 meV per atom in nine of ten, but about one magnetic run in fifty ended in another state."}, "notes": ["The moments are spins alone, and a site's is that within a sphere whose radius is about 0.4 of its atom's shortest bond.", "The polarisation is averaged over about 0.1 eV.", "Moments that are too large can reverse the polarisation's sign, as they do in iron.", "r²SCAN puts the magnetic metals Cr, Fe and Co too low in energy beside many of their compounds, so one that has been made can seem unstable, most of all where that element is among its competing phases.", "In our tests r²SCAN made most magnetic metals' net moments too large, a few by over half. A weak moment can be several times too large, and even a large one may not be real."], "caution": "Some of these results are doubtful; see the notes after them.", "structure": {"cell": {"a": 4.718, "b": 4.998, "c": 6.788}, "sites": [["Ti", "4e", 0, 0.25, 0.6243], ["Cr", "4c", 0.25, 0.25, 0.25], ["Mn", "4a", 0, 0, 0]], "relaxed_in": "r²SCAN", "starting_structure": "a calculated one from the Alexandria database"}, "values": {"magnetic_order": "ferrimagnetic", "kind_of_order_is_decided_in_this_method": true, "net_moment_μB_per_formula_unit": 0.87, "magnetisation_T": 0.25, "site_moments_μB": {"Ti": -0.39, "Cr": -0.69, "Mn": 2.13}, "spin_polarisation_at_fermi_level_percent": 13, "list_of_orders": [{"order": "parallel spins on Mn with Cr opposed", "energy_meV_per_magnetic_atom": 0}, {"order": "spins opposed in all of the Cr–Mn pairs at 2.41 Å, none of the Mn–Mn pairs at 2.50 Å, none of the Cr–Mn pairs at 4.12 Å and half of the Mn–Mn pairs at 4.13 Å (1.3 μB on only half of the Cr)", "energy_meV_per_magnetic_atom": 15.3}, {"order": "spins opposed in none of the Mn–Mn pairs at 2.50 Å and all at 4.13 Å (no moment on Cr)", "energy_meV_per_magnetic_atom": 28}]}, "ground_state": {"method": "r²SCAN", "program": "dft", "energy_above_hull_meV_per_atom": 68}, "notes_on_the_results": {"notes": ["By their coarse meshes of k-points, the list's energies can be several meV off.", "Spins are parallel out to 2.36 Å, and opposed in all of the Cr–Mn pairs at 2.41 Å and in none of the Mn–Mn pairs at 2.50 Å.", "This is the lowest state found from 17 collinear starts. The list's distances and energies, per Cr or Mn atom, are from rougher runs with fewer k-points, on the structure relaxed from parallel spins. With the two compared states relaxed and with the full k-points, the best other state whose large spins aren't parallel lies 11.3 meV per Cr or Mn atom higher. The list leaves out further states, from +66 up."]}}